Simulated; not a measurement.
{"formula": "Ba5Mg4Ag", "space_group": "P4/mmm", "property": "plasma frequency and Fermi velocity", "method": {"name": "r²SCAN", "program": "The DFT code and BoltzTraP2 26.3.1", "known_error": "In our tests on 28 metals, its plasma frequencies missed the measured ones by 13% in the median and were mostly too high, most of all in the magnets Fe and FeSn, at 1.7 and 2.6 times the measured."}, "notes": ["BoltzTraP2 interpolated the bands from 144 irreducible k-points. The sums over the Fermi surface are at 300 K, without spin–orbit coupling. The plasma frequency is Drude's, unscreened. All electrons are taken to have one mean free path λ, which isn't calculated. Correlations that make electrons heavier are left out."], "values": {"plasma_frequency_eV": 3.52, "rms_fermi_velocity_1e5_m_per_s": 4.62, "resistivity_times_mean_free_path_1e-16_ohm_m2": 19.6, "lowest_plasma_frequency_eV": 3.06, "highest_plasma_frequency_eV": 3.74, "resistivity_times_mean_free_path_along_best_axis_1e-16_ohm_m2": 16.8, "resistivity_times_mean_free_path_along_worst_axis_1e-16_ohm_m2": 29.3}, "structure": {"cell": {"a": 4.284, "c": 21.941}, "sites": [["Ba", "1a", 0, 0, 0], ["Ba", "2g", 0, 0, 0.2046], ["Ba", "2g", 0, 0, 0.4107], ["Mg", "2h", 0.5, 0.5, 0.1033], ["Mg", "2h", 0.5, 0.5, 0.3061], ["Ag", "1d", 0.5, 0.5, 0.5]], "relaxed_in": "r²SCAN", "starting_structure": "a calculated one from the Alexandria database"}, "ground_state": {"method": "r²SCAN", "program": "dft", "energy_above_hull_meV_per_atom": 32, "magnetic_order": "none"}, "notes_on_the_results": {"notes": ["The plasma frequency is 3.74 eV in the ab plane and 3.06 along c, with a root mean square of 3.52. On their own k-mesh, these sums have 0.90 states per eV and atom at the Fermi level.", "The resistivity times λ is 16.8 × 10⁻¹⁶ Ω m² in the ab plane and 29.3 along c, with a harmonic mean of 19.6."]}, "run_times": {"this_property": ["r²SCAN single point with band energies (10 atoms, 128 k-points, bands at 40 k-points): 25 s on 4 vCPUs (AMD EPYC).", "r²SCAN single point with band energies, 4 runs (10 atoms, 128 k-points): from 11 s (bands at 63 k-points) to 21 s (bands at 320 k-points) on 16 vCPUs (AMD EPYC), summing to 65 s.", "BoltzTraP2, band interpolation and Boltzmann transport, 3 runs (10 atoms): from 4 s (10 bands, 144 irreducible k-points) to 5 s (10 bands, 63 irreducible k-points) on 4 vCPUs (AMD EPYC), summing to 14 s.", "Together these used 20 vCPU-minutes."]}}